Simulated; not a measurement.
{"series": "Ions by the loss of CH3 from fluoropropanes, in the gas", "what_changes": "the number and places of the fluorines", "about": "These values are gathered from the members' own records, and the series may have further members that aren't given here. A pair of members is compared in the methods that have both. The methods disagree on it if two put it in opposite orders, each by more than any stated margin, and it's otherwise too close to tell if one is within that margin. Signs are counted likewise. A percentage is null where the mean size is within the margin. Agreement between methods doesn't show that they're right.", "quantities": [{"quantity": "the threshold at 0 K of dissociative attachment, with the electron on what is lost, in eV", "methods_and_checks": ["A threshold is the least energy that an electron has to bring for the parts at rest, with no barrier or resonance calculated, and a negative one means that the step gives out energy. Single points in PySCF, in a triple-zeta basis with diffuse functions (quadruple zeta for CCSD(T)), on ωB97X-D3(BJ) structures, with a shared spin–orbit shift and, unless the value is vertical, zero-point energy. A member may never have been made. Each ion has the lowest form that any start reached. Other isomers weren't searched for, and may lie lower. Thresholds of attachment aren't checked against measurements."], "members": [{"member": "e⁻ + C3H8 → C2H5 + CH3⁻", "ωB97M-V": 3.71, "PBE0-D3(BJ)": 3.73, "r²SCAN-D4": 3.5, "B2GP-PLYP-D3(BJ)": 3.7, "CCSD(T)": 3.69}, {"member": "e⁻ + CH3CHFCH3 → CH3CHF + CH3⁻", "ωB97M-V": 3.84, "PBE0-D3(BJ)": 3.82, "r²SCAN-D4": 3.63, "B2GP-PLYP-D3(BJ)": 3.83, "CCSD(T)": 3.84}, {"member": "e⁻ + CH3CF2CH3 → CH3CF2 + CH3⁻", "ωB97M-V": 4.05, "PBE0-D3(BJ)": 3.97, "r²SCAN-D4": 3.82, "B2GP-PLYP-D3(BJ)": 4.0, "CCSD(T)": 4.03}, {"member": "e⁻ + CF3CH2CH3 → CF3CH2 + CH3⁻", "ωB97M-V": 3.95, "PBE0-D3(BJ)": 3.95, "r²SCAN-D4": 3.73, "B2GP-PLYP-D3(BJ)": 3.92, "CCSD(T)": 3.92}, {"member": "e⁻ + CF3CF2CH3 → C2F5 + CH3⁻", "ωB97M-V": 4.22, "PBE0-D3(BJ)": 4.14, "r²SCAN-D4": 4.0, "B2GP-PLYP-D3(BJ)": 4.19, "CCSD(T)": 4.21}], "agreement": {"margin": 0.05, "all methods": {"on_each_member's_sign": {"agree": 5, "disagree": 0}, "on_each_pair's_order": {"agree": 9, "disagree": 0, "too_close_to_tell": 1}}, "PBE0-D3(BJ) against ωB97M-V": {"on_each_member's_sign": {"agree": 5, "disagree": 0}, "on_each_pair's_order": {"agree": 9, "disagree": 0, "too_close_to_tell": 1}, "mean_difference": -0.032, "mean_absolute_difference_as_percent_of_the_mean_size": 1.0, "mean_absolute_difference_in_changes_between_members_as_percent_of_their_mean_size": 22.8}, "r²SCAN-D4 against ωB97M-V": {"on_each_member's_sign": {"agree": 5, "disagree": 0}, "on_each_pair's_order": {"agree": 10, "disagree": 0}, "mean_difference": -0.218, "mean_absolute_difference_as_percent_of_the_mean_size": 5.5, "mean_absolute_difference_in_changes_between_members_as_percent_of_their_mean_size": 4.1}, "B2GP-PLYP-D3(BJ) against ωB97M-V": {"on_each_member's_sign": {"agree": 5, "disagree": 0}, "on_each_pair's_order": {"agree": 10, "disagree": 0}, "mean_difference": -0.026, "mean_absolute_difference_as_percent_of_the_mean_size": 0.7, "mean_absolute_difference_in_changes_between_members_as_percent_of_their_mean_size": 8.1}, "CCSD(T) against ωB97M-V": {"on_each_member's_sign": {"agree": 5, "disagree": 0}, "on_each_pair's_order": {"agree": 10, "disagree": 0}, "mean_difference": -0.016, "mean_absolute_difference_as_percent_of_the_mean_size": 0.4, "mean_absolute_difference_in_changes_between_members_as_percent_of_their_mean_size": 5.7}}}, {"quantity": "the threshold at 0 K of dissociative ionisation, in eV", "methods_and_checks": ["A threshold is the least energy that an electron has to bring for the parts at rest, with no barrier or resonance calculated, and a negative one means that the step gives out energy. Single points in PySCF, in a triple-zeta basis with diffuse functions (quadruple zeta for CCSD(T)), on ωB97X-D3(BJ) structures, with a shared spin–orbit shift and, unless the value is vertical, zero-point energy. A member may never have been made. Each ion has the lowest form that any start reached. Other isomers weren't searched for, and may lie lower. The check that follows covers only the members that are marked as within it. On 16 measured thresholds of dissociative ionisation (of halomethanes, three hydrides and three carbonyls), ωB97M-V is off by a mean of 0.25 eV (2.1%), which passes the limit of 3% that was set beforehand, as do its trends."], "members": [{"member": "e⁻ + C3H8 → C2H5⁺ + CH3 + 2 e⁻", "note": "It's within the check.", "ωB97M-V": 11.76, "PBE0-D3(BJ)": 11.82, "r²SCAN-D4": 11.66, "B2GP-PLYP-D3(BJ)": 11.74, "CCSD(T)": 11.83}, {"member": "e⁻ + CH3CHFCH3 → CH3CHF⁺ + CH3 + 2 e⁻", "note": "It's within the check.", "ωB97M-V": 11.66, "PBE0-D3(BJ)": 11.66, "r²SCAN-D4": 11.46, "B2GP-PLYP-D3(BJ)": 11.65, "CCSD(T)": 11.78}, {"member": "e⁻ + CH3CF2CH3 → CH3CF2⁺ + CH3 + 2 e⁻", "note": "It's within the check.", "ωB97M-V": 11.71, "PBE0-D3(BJ)": 11.66, "r²SCAN-D4": 11.48, "B2GP-PLYP-D3(BJ)": 11.71, "CCSD(T)": 11.84}, {"member": "e⁻ + CF3CH2CH3 → CF3CH2⁺ (rearranged) + CH3 + 2 e⁻", "note": "CF3CH2⁺ has 1 stretched or broken C–F bond (2.32 Å) and 1 new C–F contact at a bonding distance (1.34 Å). So this value isn't comparable with an intact ion's.", "ωB97M-V": 12.87, "PBE0-D3(BJ)": 12.82, "r²SCAN-D4": 12.64, "B2GP-PLYP-D3(BJ)": 12.86, "CCSD(T)": 13.0}, {"member": "e⁻ + CF3CF2CH3 → C2F5⁺ + CH3 + 2 e⁻", "note": "It's within the check.", "ωB97M-V": 13.42, "PBE0-D3(BJ)": 13.36, "r²SCAN-D4": 13.18, "B2GP-PLYP-D3(BJ)": 13.43, "CCSD(T)": 13.52}], "agreement": {"margin": 0.05, "all methods": {"on_each_member's_sign": {"agree": 5, "disagree": 0}, "on_each_pair's_order": {"agree": 7, "disagree": 0, "too_close_to_tell": 3}}, "PBE0-D3(BJ) against ωB97M-V": {"on_each_member's_sign": {"agree": 5, "disagree": 0}, "on_each_pair's_order": {"agree": 8, "disagree": 0, "too_close_to_tell": 2}, "mean_difference": -0.02, "mean_absolute_difference_as_percent_of_the_mean_size": 0.4, "mean_absolute_difference_in_changes_between_members_as_percent_of_their_mean_size": 6.2}, "r²SCAN-D4 against ωB97M-V": {"on_each_member's_sign": {"agree": 5, "disagree": 0}, "on_each_pair's_order": {"agree": 8, "disagree": 0, "too_close_to_tell": 2}, "mean_difference": -0.2, "mean_absolute_difference_as_percent_of_the_mean_size": 1.6, "mean_absolute_difference_in_changes_between_members_as_percent_of_their_mean_size": 6.6}, "B2GP-PLYP-D3(BJ) against ωB97M-V": {"on_each_member's_sign": {"agree": 5, "disagree": 0}, "on_each_pair's_order": {"agree": 8, "disagree": 0, "too_close_to_tell": 2}, "mean_difference": -0.006, "mean_absolute_difference_as_percent_of_the_mean_size": 0.1, "mean_absolute_difference_in_changes_between_members_as_percent_of_their_mean_size": 1.5}, "CCSD(T) against ωB97M-V": {"on_each_member's_sign": {"agree": 5, "disagree": 0}, "on_each_pair's_order": {"agree": 7, "disagree": 0, "too_close_to_tell": 3}, "mean_difference": 0.11, "mean_absolute_difference_as_percent_of_the_mean_size": 0.9, "mean_absolute_difference_in_changes_between_members_as_percent_of_their_mean_size": 3.2}}}, {"quantity": "the threshold at 0 K of dissociative attachment, with the electron on what remains, in eV", "methods_and_checks": ["A threshold is the least energy that an electron has to bring for the parts at rest, with no barrier or resonance calculated, and a negative one means that the step gives out energy. Single points in PySCF, in a triple-zeta basis with diffuse functions (quadruple zeta for CCSD(T)), on ωB97X-D3(BJ) structures, with a shared spin–orbit shift and, unless the value is vertical, zero-point energy. A member may never have been made. Each ion has the lowest form that any start reached. Other isomers weren't searched for, and may lie lower. Thresholds of attachment aren't checked against measurements."], "members": [{"member": "e⁻ + C3H8 → C2H5⁻ + CH3", "ωB97M-V": 4.01, "PBE0-D3(BJ)": 4.04, "r²SCAN-D4": 3.81, "B2GP-PLYP-D3(BJ)": 3.99, "CCSD(T)": 3.96}, {"member": "e⁻ + CH3CHFCH3 → CH3CHF⁻ + CH3", "ωB97M-V": 3.81, "PBE0-D3(BJ)": 3.87, "r²SCAN-D4": 3.64, "B2GP-PLYP-D3(BJ)": 3.81, "CCSD(T)": 3.8}, {"member": "e⁻ + CH3CF2CH3 → CH3CF2⁻ + CH3", "ωB97M-V": 3.34, "PBE0-D3(BJ)": 3.43, "r²SCAN-D4": 3.2, "B2GP-PLYP-D3(BJ)": 3.35, "CCSD(T)": 3.35}, {"member": "e⁻ + CF3CH2CH3 → CF3CH2⁻ + CH3", "ωB97M-V": 2.52, "PBE0-D3(BJ)": 2.56, "r²SCAN-D4": 2.3, "B2GP-PLYP-D3(BJ)": 2.5, "CCSD(T)": 2.55}, {"member": "e⁻ + CF3CF2CH3 → C2F5⁻ + CH3", "ωB97M-V": 2.34, "PBE0-D3(BJ)": 2.44, "r²SCAN-D4": 2.24, "B2GP-PLYP-D3(BJ)": 2.34, "CCSD(T)": 2.35}], "agreement": {"margin": 0.05, "all methods": {"on_each_member's_sign": {"agree": 5, "disagree": 0}, "on_each_pair's_order": {"agree": 10, "disagree": 0}}, "PBE0-D3(BJ) against ωB97M-V": {"on_each_member's_sign": {"agree": 5, "disagree": 0}, "on_each_pair's_order": {"agree": 10, "disagree": 0}, "mean_difference": 0.064, "mean_absolute_difference_as_percent_of_the_mean_size": 2.0, "mean_absolute_difference_in_changes_between_members_as_percent_of_their_mean_size": 4.1}, "r²SCAN-D4 against ωB97M-V": {"on_each_member's_sign": {"agree": 5, "disagree": 0}, "on_each_pair's_order": {"agree": 10, "disagree": 0}, "mean_difference": -0.166, "mean_absolute_difference_as_percent_of_the_mean_size": 5.2, "mean_absolute_difference_in_changes_between_members_as_percent_of_their_mean_size": 6.5}, "B2GP-PLYP-D3(BJ) against ωB97M-V": {"on_each_member's_sign": {"agree": 5, "disagree": 0}, "on_each_pair's_order": {"agree": 10, "disagree": 0}, "mean_difference": -0.006, "mean_absolute_difference_as_percent_of_the_mean_size": 0.3, "mean_absolute_difference_in_changes_between_members_as_percent_of_their_mean_size": 1.7}, "CCSD(T) against ωB97M-V": {"on_each_member's_sign": {"agree": 5, "disagree": 0}, "on_each_pair's_order": {"agree": 10, "disagree": 0}, "mean_difference": -0.002, "mean_absolute_difference_as_percent_of_the_mean_size": 0.7, "mean_absolute_difference_in_changes_between_members_as_percent_of_their_mean_size": 3.9}}}]}